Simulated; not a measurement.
{"property": "core-level binding energies and their shifts (XPS)", "surface": "α-cristobalite SiO₂(101) with 4.9 single silanols per nm²", "species": "What this step leaves on the surface.", "step": "Co-reactant's ligand exchange, on α-cristobalite SiO₂(101) with 4.9 single silanols per nm²: first Hf(NEtMe)₄ binds at O–H and loses NEtMe as HNEtMe; then H₂O replaces the grafted group's NEtMe with OH, releasing HNEtMe; and in this step H₂O replaces the grafted group's NEtMe with OH, releasing HNEtMe", "equation": "O–Hf(NEtMe)₂(OH)* + H₂O → O–Hf(NEtMe)(OH)₂* + HNEtMe", "notation": "A star marks what is bound to the surface. The atoms before a grafted atom count the surface's hydrogens that its ligands have taken, and it may be bonded to more. NEtMe is ethylmethylamido.", "molecules": ["Hf(NEtMe)₄, tetrakis(ethylmethylamido)hafnium (TEMAH)", "H₂O, water", "HNEtMe, ethylmethylamine"], "structure_from": "r²SCAN+rVV10 in our DFT code relaxed it, after a search with a learned potential. In that functional the step's energy is -0.60 eV, where a negative one is downhill. That doesn't show that the step occurs, and the product may have lower forms.", "series": ["Core levels after a step on α-cristobalite SiO₂(101) with 4.9 single silanols per nm²: first M(NEtMe)₄ binds at O–H and loses NEtMe as HNEtMe; then H₂O replaces the grafted group's NEtMe with OH, releasing HNEtMe; and in this step H₂O replaces the grafted group's NEtMe with OH, releasing HNEtMe, changing the central atom M", "Core levels after a step on α-cristobalite SiO₂(101) with 4.9 single silanols per nm²: first HfL₄ binds at O–H and loses L as HL; then H₂O replaces the grafted group's L with OH, releasing HL; and in this step H₂O replaces the grafted group's L with OH, releasing HL, changing the ligand L", "Core levels after a step on α-cristobalite SiO₂(101) with 4.9 single silanols per nm²: H₂O replaces one NEtMe of grafted Hf(NEtMe)₄ after another, changing the number of ligands already replaced"], "slab": "The slab was cut from the bulk crystal, with two sheets of tetrahedra. Its lowest layers are held at the bulk's places, and their cut bonds are capped with H. Its top was annealed with the learned potential PET-MAD-S 1.6, and r²SCAN+rVV10 then chose among several forms. Here its cell has 66 O, 32 Si, 25 H, Hf, 3 C and N in all, on 1.63 nm², which makes 0.61 of the added species per nm².", "definition": "A binding energy is the energy that takes one electron out of that atom's core shell, with the other electrons relaxed and the nuclei held, as in the main line of an X-ray photoelectron spectrum (XPS). It counts from the clean face's vacuum level, with the substrate's own lines held where they are on the clean face, as spectra are aligned in practice. A measured spectrum counts from the sample's Fermi level, and so lies several eV lower, so it's the distances between the lines here, the substrate's included, that compare with one. A shift is this line less the other, so that a positive one is a higher binding energy. Its initial-state part is the change in the depth of the shell's Kohn–Sham level without a hole, and its final-state part is the rest, which is negative where the hole is better screened. Satellites, multiplets and vibrations are left out.", "method": "Plane-wave PAW DFT in VASP 6.6.1, in r²SCAN, HSE06 and PBEsol, all on that one structure, with a cutoff of 450 eV, real-space projectors, Gaussian smearing of 0.05 eV, the Γ point, and the Coulomb kernel cut off across the vacuum. The PAW files are O, Si_GW, H, Hf_sv_GW, C and N_GW. Each energy is the difference of two self-consistent total energies, with and without the hole (ΔSCF). The hole is spherical and has no spin, and the rest of the core is frozen. The runs have no spin. The electron leaves the slab. Our own classical correction turns the thin slab, with a hole in every cell, into a thick solid with one hole. It treats the hole as a charge in a layered dielectric (after Komsa and Pasquarello, Phys. Rev. Lett. 110, 095505, 2013), whose permittivity is the slab's own answer to a field in r²SCAN. With a hole the bands' fillings are held, with few or no empty bands, so VASP's warnings of too few bands and of their order are expected. The energy is minimised until a step gains under 3 meV, or for at most 16 steps (twice, if those still gain over 30), in PBEsol from the ground state's orbitals, and then in each other functional from the last one's. That aims at the state which grows out of the ground state, though where the hole pulls an empty level down, electrons can drift into it. Charges are Bader's, from critic2, and count the hole's own. They're only a rough guide to a shift, since a hole makes its atom's basin swell, and the border between two atoms of one element moves easily. So a species' gain of Bader electrons overstates what the hole draws from the slab, most of all where its atom is bonded to the surface. A bond here is a distance within about 0.4 Å of the sum of two covalent radii.", "scale": "The calculation gives only differences, so each functional is made to match one measured line of each element, which no shift depends on: Hf 4f7/2 at 14.2 eV from the Fermi level in hafnium (as given by the X-Ray Data Booklet), with HSE06 made to match r²SCAN on HfCl4 gas instead; O 1s at 539.9 eV in H2O gas (as given by Ozaki et al., 2016); N 1s at 405.52 eV in NH3 gas (as given by Jana and Herbert, 2023); C 1s at 290.84 eV in CH4 gas (as given by Wang and Chong, 2025); Si 2p3/2 at 107.1 eV in SiH4 gas (our estimate from the 107.3 eV that Ozaki et al., 2016 give for Si 2p, which we take for the doublet's centre). ", "known_errors": "Our lab check was on OH, water and small molecules on oxides, half of them on TiO₂. r²SCAN missed 14 measured shifts between two lines of one element in one sample by 0.30 eV on average, or 11% of their mean size (HSE06 by 0.31 eV and PBEsol by 0.29 eV), and by 1.1 at most, and had the right sign in 14 of the 14 of 0.2 eV or more. It missed 4 distances between lines of unlike elements by 0.34 eV on average, or 0.16% (HSE06 by 0.26 eV and PBEsol by 0.53 eV), and by 0.5 at most. That met our own marks. It had no case like this one, with such a species on this sort of substrate, so these values' errors may be larger. A transition metal's own line in a compound is less sure: r²SCAN missed 6 measured shifts of Ti, Cr, Fe and Co between gases by 0.45 eV on average, or 18% (HSE06 by 0.30 eV). The scale of Hf is set in a metallic crystal, and carries over to other materials less well. On such scales r²SCAN's binding energies of gases were off from measurements by -0.1 to +0.1 eV for Sn, -1.2 to -0.3 eV for Ti, -1.1 to -0.3 eV for Cr, +0.3 to +0.4 eV for Fe and +0.2 to +0.9 eV for Co (at most 0.3%), and no other element was tested. A distance between such a line and another element's has that error too, and shifts between like compounds should be surer. On the molecules by which we chose the PAW files, r²SCAN's shifts differed on average from those of all-electron PySCF, whose whole core relaxes, by 0.04 eV for Hf (2%; 3 molecules; 0.25 eV in the final-state part alone), 0.03 eV for O (2%; 8 molecules; 0.05 eV in the final-state part alone), 0.04 eV for N (1%; 8 molecules; 0.02 eV in the final-state part alone), 0.05 eV for C (1%; 10 molecules; 0.03 eV in the final-state part alone) and 0.18 eV for Si (7%; 6 molecules; 0.11 eV in the final-state part alone). In tests on a few insulators and semiconductors, a line moved by 0.03 eV on average and 0.16 at most with the holes twice as far apart, at the same coverage (21 holes, in PBEsol); by 0.03 eV on average and 0.10 at most with a thicker slab (9 holes, in PBEsol); by 0.01 eV on average and 0.08 at most with a finer k-mesh (15 holes, in PBEsol); by 0.03 eV on average and 0.13 at most with a cutoff of 600 eV and exact projectors (9 holes, in r²SCAN). Between our thin slabs of one compound, the distance of the substrate's own lines from each other varies by up to about 0.4 eV (0.7 in SrTiO₃). No shift of a surface species from a free molecule was checked against measurements, and such a one also has the error of the face's vacuum level. The lines are for this coverage, and include the field of the species in the other cells. In three PBEsol tests outside metals, a quarter of the coverage moved a line by 0.14 to 0.37 eV, or 14 to 27% of the species' change to the vacuum level. A line also depends on its structure: bonds 0.02 Å shorter moved one molecule's Hf 4f by 0.22 eV.", "substrate": {"about": "Its own lines are of a hole on one atom near the clean slab's middle, which is only 4 Å under its outermost atoms, moved by their initial-state shifts to the mean of that element's atoms there.", "binding_energy_eV": {"Si 2p3/2": {"r²SCAN": 108.64, "HSE06": 108.69, "PBEsol": 108.4}, "O 1s": {"r²SCAN": 537.97, "HSE06": 537.95, "PBEsol": 537.94}}, "electronic_permittivity_in_the_slab's_middle_in_r²SCAN": 2.2, "change_of_the_vacuum_level_from_the_clean_face's_in_r²SCAN_eV": -0.56}, "lines": [{"line": "Hf 4f7/2", "atom": "Hf1", "which_is": "Hf in C3H10HfNO2, bonded to 2 O and N, and to 2 O of the surface", "atoms_like_it_with_itself": 1, "bond_lengths_ang": {"O": [1.98, 2.03], "N": [2.0], "surface O": [1.95, 2.41]}, "height_over_the_clean_face's_outermost_heavy_atom_ang": 1.2, "binding_energy_eV": {"r²SCAN": 22.17, "HSE06": 22.17, "PBEsol": 21.84}, "shifts": [{"from": "free Hf(NEtMe)4's Hf bonded to 4 N", "eV": {"r²SCAN": 2.03, "HSE06": 2.05, "PBEsol": 1.98}, "initial-state_part_in_r²SCAN_eV": 2.01, "final-state_part_in_r²SCAN_eV": 0.02}], "in_r²SCAN": {"bader_charge_without_and_with_the_hole_e": [2.54, 2.66], "species'_gain_of_bader_electrons_with_the_hole": 0.27, "correction_for_the_hole's_images_already_included_eV": 2.23}}, {"line": "O 1s", "atom": "O2", "which_is": "O in C3H10HfNO2, bonded to H and Hf", "atoms_like_it_with_itself": 2, "bond_lengths_ang": {"H": [0.96], "Hf": [2.03]}, "hydrogen_bonds": ["accepted from O, 1.80 Å from the H"], "height_over_the_clean_face's_outermost_heavy_atom_ang": 1.4, "binding_energy_eV": {"r²SCAN": 537.65, "HSE06": 537.63, "PBEsol": 537.68}, "shifts": [{"from": "the substrate's own line", "eV": {"r²SCAN": -0.33, "HSE06": -0.32, "PBEsol": -0.26}, "initial-state_part_in_r²SCAN_eV": -0.27, "final-state_part_in_r²SCAN_eV": -0.06}, {"from": "free H2O's O bonded to 2 H", "eV": {"r²SCAN": -2.25, "HSE06": -2.27, "PBEsol": -2.22}, "initial-state_part_in_r²SCAN_eV": 0.31, "final-state_part_in_r²SCAN_eV": -2.56}], "in_r²SCAN": {"bader_charge_without_and_with_the_hole_e": [-1.31, -0.79], "species'_gain_of_bader_electrons_with_the_hole": 0.15, "range_of_the_like_atoms'_initial-state_shifts_from_this_one_eV": [0.0, 0.05], "correction_for_the_hole's_images_already_included_eV": 2.22}}, {"line": "N 1s", "atom": "N3", "which_is": "N in C3H10HfNO2, bonded to 2 C and Hf", "atoms_like_it_with_itself": 1, "bond_lengths_ang": {"C": [1.46, 1.46], "Hf": [2.0]}, "height_over_the_clean_face's_outermost_heavy_atom_ang": 2.7, "binding_energy_eV": {"r²SCAN": 403.42, "HSE06": 403.46, "PBEsol": 403.6}, "shifts": [{"from": "free Hf(NEtMe)4's N bonded to 2 C and Hf", "eV": {"r²SCAN": 0.67, "HSE06": 0.65, "PBEsol": 0.66}, "initial-state_part_in_r²SCAN_eV": 0.97, "final-state_part_in_r²SCAN_eV": -0.3}], "in_r²SCAN": {"bader_charge_without_and_with_the_hole_e": [-1.3, -1.19], "species'_gain_of_bader_electrons_with_the_hole": 0.14, "correction_for_the_hole's_images_already_included_eV": 2.32}}, {"line": "C 1s", "atom": "C4", "which_is": "C in C3H10HfNO2, bonded to 3 H and N", "atoms_like_it_with_itself": 1, "bond_lengths_ang": {"H": [1.1, 1.1, 1.1], "N": [1.46]}, "height_over_the_clean_face's_outermost_heavy_atom_ang": 2.7, "binding_energy_eV": {"r²SCAN": 291.25, "HSE06": 291.27, "PBEsol": 291.22}, "shifts": [{"from": "free Hf(NEtMe)4's C bonded to 3 H and N (the mean of 4 such atoms, at 290.79 eV in r²SCAN, which lie from 290.73 to 290.92)", "eV": {"r²SCAN": 0.46, "HSE06": 0.46, "PBEsol": 0.46}, "initial-state_part_in_r²SCAN_eV": 0.78, "final-state_part_in_r²SCAN_eV": -0.32}], "in_r²SCAN": {"bader_charge_without_and_with_the_hole_e": [0.33, -0.74], "species'_gain_of_bader_electrons_with_the_hole": 0.09, "correction_for_the_hole's_images_already_included_eV": 2.33}}, {"line": "C 1s", "atom": "C5", "which_is": "C in C3H10HfNO2, bonded to 2 H, N and C", "atoms_like_it_with_itself": 1, "bond_lengths_ang": {"H": [1.09, 1.1], "N": [1.46], "C": [1.53]}, "height_over_the_clean_face's_outermost_heavy_atom_ang": 3.8, "binding_energy_eV": {"r²SCAN": 291.21, "HSE06": 291.25, "PBEsol": 291.23}, "shifts": [{"from": "free Hf(NEtMe)4's C bonded to 2 H, N and C", "eV": {"r²SCAN": 0.39, "HSE06": 0.39, "PBEsol": 0.39}, "initial-state_part_in_r²SCAN_eV": 0.72, "final-state_part_in_r²SCAN_eV": -0.33}], "in_r²SCAN": {"bader_charge_without_and_with_the_hole_e": [0.4, -0.74], "species'_gain_of_bader_electrons_with_the_hole": 0.1, "correction_for_the_hole's_images_already_included_eV": 2.4}}, {"line": "C 1s", "atom": "C6", "which_is": "C in C3H10HfNO2, bonded to 3 H and C", "atoms_like_it_with_itself": 1, "bond_lengths_ang": {"H": [1.09, 1.09, 1.09], "C": [1.53]}, "height_over_the_clean_face's_outermost_heavy_atom_ang": 3.5, "binding_energy_eV": {"r²SCAN": 290.3, "HSE06": 290.32, "PBEsol": 290.32}, "shifts": [{"from": "free Hf(NEtMe)4's C bonded to 3 H and C", "eV": {"r²SCAN": 0.2, "HSE06": 0.2, "PBEsol": 0.22}, "initial-state_part_in_r²SCAN_eV": 0.57, "final-state_part_in_r²SCAN_eV": -0.37}], "in_r²SCAN": {"bader_charge_without_and_with_the_hole_e": [0.04, -1.08], "species'_gain_of_bader_electrons_with_the_hole": 0.07, "correction_for_the_hole's_images_already_included_eV": 2.4}}, {"line": "O 1s", "atom": "O7", "which_is": "surface O bonded to H and Si, and to Hf of the species", "atoms_like_it_with_itself": 1, "bond_lengths_ang": {"H": [0.97], "Si": [1.66], "species Hf": [2.41]}, "height_over_the_clean_face's_outermost_heavy_atom_ang": 0.1, "binding_energy_eV": {"r²SCAN": 539.48, "HSE06": 539.48, "PBEsol": 539.37}, "shifts": [{"from": "the substrate's own line", "eV": {"r²SCAN": 1.51, "HSE06": 1.53, "PBEsol": 1.43}, "initial-state_part_in_r²SCAN_eV": 1.23, "final-state_part_in_r²SCAN_eV": 0.28}], "in_r²SCAN": {"bader_charge_without_and_with_the_hole_e": [-1.45, null], "correction_for_the_hole's_images_already_included_eV": 2.1}}, {"line": "O 1s", "atom": "O8", "which_is": "surface O bonded to Si, and to Hf of the species", "atoms_like_it_with_itself": 1, "bond_lengths_ang": {"Si": [1.6], "species Hf": [1.95]}, "height_over_the_clean_face's_outermost_heavy_atom_ang": -0.4, "binding_energy_eV": {"r²SCAN": 536.93, "HSE06": 536.92, "PBEsol": 536.96}, "shifts": [{"from": "the substrate's own line", "eV": {"r²SCAN": -1.04, "HSE06": -1.03, "PBEsol": -0.98}, "initial-state_part_in_r²SCAN_eV": -0.45, "final-state_part_in_r²SCAN_eV": -0.59}], "in_r²SCAN": {"bader_charge_without_and_with_the_hole_e": [-1.46, -0.83], "correction_for_the_hole's_images_already_included_eV": 2.1}}], "agreement_of_the_functionals": {"shifts_whose_sign_they_agree_on": 9, "shifts_whose_sign_they_disagree_on": 0, "their_mean_span": "0.04 eV, or 4% of the shifts' mean size"}, "clean_face's_top_atoms'_binding_energies_in_r²SCAN_eV": ["O bonded to H and Si, 0.3 Å deep: 538.52", "O bonded to 2 Si, 1.3 Å deep: 538.13", "O bonded to 2 Si, 1.9 Å deep: 538.04", "O bonded to 2 Si, 2.9 Å deep: 537.98"], "structure": {"about": "In Å, with z along the outward normal. The atoms with lines are numbered, and the rest of the species and the slab's nearest atoms follow.", "cell_ang": [[12.857, 0.0, 0.0], [-2.052, 12.692, 0.0], [0.0, 0.0, 23.0]], "atoms": ["Hf1 0.00 0.00 0.00", "O2 1.10 -1.69 0.22", "N3 -1.27 -0.24 1.53", "C4 -2.07 -1.46 1.50", "C5 -1.65 0.68 2.59", "C6 -2.95 1.43 2.31", "O7 2.12 0.25 -1.12", "O8 -1.17 -0.23 -1.54", "H -3.79 0.75 2.17", "H -2.85 2.03 1.40", "H -3.20 2.10 3.13", "H -0.84 1.41 2.72", "H -1.74 0.13 3.54", "H -1.75 -2.11 0.68", "H -3.14 -1.26 1.34", "H -1.96 -2.03 2.43", "O 0.29 1.95 0.25", "H 1.07 2.50 0.29", "H 0.92 -2.29 0.95", "H 2.63 -0.52 -0.85", "Si -1.40 -0.83 -3.01", "Si 2.43 0.90 -2.62", "H -0.97 2.91 -0.58", "H 1.89 -2.82 -0.94", "O 1.08 1.70 -2.94", "O -0.55 -2.20 -3.14", "O -0.87 0.26 -4.09", "O 2.64 -0.29 -3.68", "O 3.69 1.89 -2.50", "O -2.94 -1.22 -3.32", "O 2.51 -3.41 -1.43", "O -1.66 3.39 -1.08", "H -3.95 2.99 -1.14", "Si -0.11 1.69 -4.05"]}, "run_times": ["the ground state of a slab in VASP, in PBEsol and then r²SCAN and then HSE06, with its answer to a field (128 atoms): 2,444 s on 16 vCPUs (AMD EPYC).", "a core hole of a slab in VASP, in PBEsol and then r²SCAN and then HSE06, 8 runs (128 atoms): 714 to 1,207 s each on 16 vCPUs (AMD EPYC, Intel Xeon)."]}